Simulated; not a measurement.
{"property": "capture of carriers at a defect's level", "host": "polar orthorhombic HfO₂", "formula": "HfO2", "space_group": "Pca2_1", "defect": "N on a site of O", "symbol": "N_O", "level": "(0/-1)", "lies_on": "site 1 of O's 2 kinds (3 Hf at a mean 2.10 Å in the crystal)", "method": "Every value is calculated by DFT, and not measured, in our plane-wave PAW DFT code. Each is under its method's name: the screened hybrid HSE06; DD-r²SCAN, which is r²SCAN with a share of 1/ε∞ = 0.212 of unscreened exact exchange; the middle-range hybrid HISS; or plain r²SCAN, whose gap is too narrow. The cell has 144 sites, on r²SCAN's lattice, with one mean-value k-point and smooth cutoffs centred on 510 eV (HSE06 and HISS) and 540 eV (DD-r²SCAN and r²SCAN). Each charge's start came from a search of many sites, shapes and spins in r²SCAN and HSE06, on an earlier build. HSE06 relaxed those starts. To find two states that a downhill path joins, one charge's structure is then given the other charge and relaxed. Each method relaxed both states at those spins, and followed each along the line through the minima, with closed shells kept unpolarised. Lower electronic states were searched for at both minima's structures, and not at the other points. The points take a looser SCF tolerance than the default, which moved a test's energy by under 0.2 meV. Where the carrier leaves its orbital on the defect, the difference of the two curves is extended as a straight line. Levels have Kumagai and Oba's correction (Phys. Rev. B 89, 195205), and count from that method's own band edges. The ions beyond the cell are added, as a second vibration that a point charge displaces, to the relaxation energies, Huang–Rhys factors, light, barriers and cross-sections. Cross-sections follow Alkauskas, Yan and Van de Walle (Phys. Rev. B 90, 075202), on each method's anharmonic curves. All take HSE06's electron–phonon coupling with the bands within 26 meV of the edge, uncorrected for the cell's charge, and a point charge's Sommerfeld factor at HSE06's harmonic mean mass. That analysis is by our own code. There is no spin–orbit coupling, dispersion term, vibrational entropy or narrowing of the gap by vibrations.", "lab_check": {"result": "This kind missed most of the marks that were set before it was compared with measurements. Only its levels passed. The figures are HSE06's, mostly for Si, Ge and GaN, and no gate oxide or silicon nitride was checked.", "levels": "Passed in HSE06 and DD-r²SCAN, and missed in the other two. 55 of 57 were found, and missed by 0.13 eV on average (10% of the gap), and by up to 0.67. DD-r²SCAN's missed by 0.13, HISS's by 0.18 and r²SCAN's by 0.28. Differences within a host missed by 0.14 eV, which is 90% of their mean size, though those over 0.2 eV had the right sign in 93% of pairs. The only three in oxides (Ga₂O₃ and ZnO) were all about 0.4 eV too shallow (34 to 71% of their depth). HSE06's gaps of GaN and AlN are 8% too narrow, and the other hybrids' 5 to 16% too wide. Oxides' gaps may be further off.", "relaxation_energies": "Missed. 20 were too large by 0.17 eV on average (53% of the measured mean), as an offset and not a factor, and the other hybrids' were larger still. In GaN about 0.07 eV of that comes from how the measured ones are defined. Changes within a host were good to 28%, and those over 0.1 eV had the right sign in 96% of pairs. Ten phonon energies were 37% too low, largely as they leave out the ions beyond the cell.", "light": "Missed. All 16 energies were too low, by 0.45 eV on average (17%; DD-r²SCAN's missed by 12% and HISS's by 11%) and by up to 1.3 in ZnO, though changes over 0.2 eV within a host all had the right sign. Ten widths in GaN were within 11% on average, but their order was unreliable.", "cross_sections": "Missed badly. 30 of 44 got a value. The 16 that release under three times their relaxation energy were off by a median factor of 10, and by up to 10⁵. The other 14 were off by a median factor of about 6,000, and by up to 10¹⁰ or more, nearly all too low, as were all 7 at attractive centres.", "barriers": "Missed. The cross-sections' own had a value for only 11, which missed by 0.02 eV on average, or as much as their size. Of the 16 classical barriers on the curves, 8 were under 0.1 eV, and the rest were 0.12 to 2.3 eV. So a high barrier or a small cross-section here doesn't show that the real capture is slow."}, "known_error": "A random sample, of 69 levels of 25 defects, was repeated in HSE06 in a cell about twice as large, at one k-point. In gaps over 2 eV the levels moved by 0.3% of the gap on average, the relaxation energies by 1.5% of their mean and the barriers by 5% of theirs. In narrower gaps those were 1.3%, 7% and 27%, the last mostly in a few cases. Cross-sections typically moved under twofold, but at worst by over 10⁵ (in Ge). By the later, fuller set of those repeats, about one in nine distances between the minima, and one in seven Huang–Rhys factors, moved by 10% or more. Searching 26 crossings in all coordinates changed their barriers by about 20% of their mean, and lowered 5 by over 0.1 eV. In a small cell, VASP's HSE06 repeated 172 sums of the two relaxation energies to 0.3% of their mean in the wider gaps, and to 0.5% in the narrower. In one more it ended in another electronic state, and was 55% higher. A barrier that rests on an extended curve is rough. Searching 61 defects again, with three times the random moves, found a lower state at 7 of their 183 stable charges (4%).", "definitions": "Q is the mass-weighted distance along the straight line from the higher charge's minimum (x = 0) to the lower's (x = 1). A charge's relaxation energy is its energy at the other's structure above its own minimum. Its phonon energy is from the cell's curvature along Q about that minimum, and its Huang–Rhys factor counts the phonons in its relaxation. A barrier on the curves is the least classical energy at which the two states meet, with the carrier at its band's edge. Tunnelling or a crossing off the line can make a real activation energy far lower, and a repulsive centre's field adds to it. Marcus's is (released − λ)²/4λ, for the mean relaxation energy λ, where the two are within twofold. A capture is inverted if it releases more than the final charge's relaxation energy. Light's energies are vertical ones, between the level and that band's edge. They're given where they lie in the gap and both charges keep the carrier on the defect, and don't show that it glows. A width is at half height, for a Gaussian. It takes one vibration along the line for all those in the cell, and so is narrower than they would give wherever soft and stiff ones both take part. A cross-section is for direct capture by many phonons alone, into one final structure, and is the coefficient over √(3kT/m), with the density-of-states mass. It leaves out capture through excited or hydrogen-like states, other vibrations, Auger capture and light, so a real one can be far larger. The carrier is taken to be in its band, though many oxides trap holes by themselves. A host's atom between the sites, with an empty site beside it, has sometimes just swung aside by about 1 Å, with its bonds whole. A small v is a vacancy.", "notes_with_values_in_HSE06_unless_they_name_another_method": ["Some of these results are doubtful; see the notes after them."], "band_gap_eV": {"HSE06": 6.09, "DD-r²SCAN": 6.88, "HISS": 6.97, "r²SCAN": 4.94}, "level_above_valence_band_eV": {"HSE06": 2.33, "DD-r²SCAN": 2.83, "HISS": 3.04, "r²SCAN": 1.59}, "distance_between_the_minima_u½Å": {"HSE06": 2.97, "DD-r²SCAN": 3.02, "HISS": 3.05, "r²SCAN": 2.88}, "longest_move_of_an_atom_Å": {"HSE06": 0.13, "DD-r²SCAN": 0.13, "HISS": 0.13, "r²SCAN": 0.13}, "part_of_each_relaxation_energy_from_ions_beyond_the_cell_eV": 0.29, "states": [{"charge": 0, "net_spin_μB": 1, "structure_in_HSE06": "One N lies on a 3-fold site of O, with 3 Hf at 2.10 to 2.18 Å and 2 O at 2.57 to 2.67 Å.", "relaxation_energy_eV": {"HSE06": 1.2, "DD-r²SCAN": 1.26, "HISS": 1.32, "r²SCAN": 1.09}, "phonon_energy_meV": {"HSE06": 29, "DD-r²SCAN": 29, "HISS": 30, "r²SCAN": 28}, "Huang_Rhys_factor": {"HSE06": 35.0, "DD-r²SCAN": 36.0, "HISS": 38.0, "r²SCAN": 32.0}}, {"charge": -1, "net_spin_μB": 0, "structure_in_HSE06": "One N lies on a 3-fold site of O, with 3 Hf at 2.00 to 2.06 Å and 1 O at 2.58 Å.", "relaxation_energy_eV": {"HSE06": 1.22, "DD-r²SCAN": 1.26, "HISS": 1.31, "r²SCAN": 1.14}, "phonon_energy_meV": {"HSE06": 31, "DD-r²SCAN": 31, "HISS": 31, "r²SCAN": 30}, "Huang_Rhys_factor": {"HSE06": 34.0, "DD-r²SCAN": 35.0, "HISS": 36.0, "r²SCAN": 32.0}}], "electron_capture": {"reaction": "N_O(0) + e⁻ → N_O(-1)", "centre": "neutral", "energy_released_eV": {"HSE06": 3.76, "DD-r²SCAN": 4.04, "HISS": 3.93, "r²SCAN": 3.35}, "Marcus's_barrier_eV": {"HSE06": 1.34, "DD-r²SCAN": 1.54, "HISS": 1.3, "r²SCAN": 1.11}, "emitted_light_eV": {"HSE06": 2.54, "DD-r²SCAN": 2.78, "HISS": 2.62, "r²SCAN": 2.21}, "its_width_at_0_K_eV": {"HSE06": 0.53, "DD-r²SCAN": 0.53, "HISS": 0.54, "r²SCAN": 0.51}, "absorbed_light_that_frees_the_carrier_eV": {"HSE06": 4.96, "DD-r²SCAN": 5.3, "HISS": 5.25, "r²SCAN": 4.44}, "doubts_on_the_cross_section": "In HSE06 the capture releases over three times its relaxation energy, where one vibration gives far too little, and other routes usually take over.", "direct_multiphonon_cross_section_at_300_K_cm²": {"HSE06": "under 1e-24", "DD-r²SCAN": "under 1e-24", "HISS": "under 1e-24", "r²SCAN": "under 1e-24"}, "in_HSE06": {"coupling_eV_per_u½Å": 0.0058, "coupling_taken_at": "N_O(-1)", "Sommerfeld_factor_at_300_K": 1.0}}, "hole_capture": {"reaction": "N_O(-1) + h⁺ → N_O(0)", "centre": "attractive", "energy_released_eV": {"HSE06": 2.33, "DD-r²SCAN": 2.83, "HISS": 3.04, "r²SCAN": 1.59}, "barrier_rests_on_an_extended_curve_in": "HSE06 and r²SCAN", "barrier_on_the_curves_eV": {"r²SCAN": 0.06}, "Marcus's_barrier_eV": {"HSE06": 0.26, "DD-r²SCAN": 0.49, "HISS": 0.56, "r²SCAN": 0.05}, "emitted_light_eV": {"HSE06": 1.13, "DD-r²SCAN": 1.57, "HISS": 1.72, "r²SCAN": 0.5}, "its_width_at_0_K_eV": {"HSE06": 0.53, "DD-r²SCAN": 0.54, "HISS": 0.55}, "absorbed_light_that_frees_the_carrier_eV": {"HSE06": 3.55, "DD-r²SCAN": 4.09, "HISS": 4.35, "r²SCAN": 2.73}, "doubts_on_the_cross_section": "An attractive centre often captures much faster through its hydrogen-like states. A value over 1.2e-14 cm² passes what s-wave scattering allows at 300 K, so it only shows that the capture is very fast.", "direct_multiphonon_cross_section_at_300_K_cm²": {"HSE06": 2e-16, "DD-r²SCAN": 7.8e-19, "HISS": 2.1e-19, "r²SCAN": 4.7e-14}, "its_range_among_the_hybrids_in_decades": 3.0, "in_HSE06": {"coupling_eV_per_u½Å": 0.026, "coupling_taken_at": "N_O(0)", "Sommerfeld_factor_at_300_K": 10.0, "coefficient_at_300_K_cm³_per_s": 1.3e-09, "cross_section_cm²": {"150 K": 8.2e-17, "450 K": 5.5e-16}, "its_activation_energy_near_300_K_eV": 0.06}}, "agreement_between_methods": {"the_level_lies": {"in the gap's lower half": "HSE06, DD-r²SCAN, HISS and r²SCAN"}, "the_lower_barrier_on_the_curves_is": {"the hole's": "HSE06, DD-r²SCAN, HISS and r²SCAN"}, "the_electron's_capture_is": {"inverted": "HSE06, DD-r²SCAN, HISS and r²SCAN"}, "the_hole's_capture_is": {"inverted": "HSE06, DD-r²SCAN, HISS and r²SCAN"}, "range_of_λ_among_the_hybrids_as_percent_of_its_mean": 8}, "atoms_in_HSE06": {"orbital_that_takes_the_carrier": "By Löwdin's projections at x = 0.5 and one k-point, which can make like atoms differ, it has 64% on N1 (mostly p) and 6% on Hf1 (mostly d), and 1% on the half of the atoms that is furthest from the defect.", "bonds_and_near_distances_that_change_most_Å_from_0_to_-1": ["Hf3–N1 2.180 → 2.059", "Hf3–O6 2.245 → 2.365", "Hf2–N1 2.178 → 2.059", "Hf1–O4 2.197 → 2.308", "Hf1–N1 2.098 → 1.998", "Hf2–O5 2.114 → 2.193"], "columns": "atom | place at x = 0, in Å from the defect's middle | move to x = 1, in Å | moments at x = 0 and 1, in μB | Bader charges likewise", "nearest_atoms": ["N1 | 0.00 0.00 0.00 | -0.03 -0.01 -0.01 | 0.72 0.00 | -1.30 -1.74", "Hf1 | 0.91 1.74 0.74 | -0.05 -0.11 -0.02 | 0.03 0.00 | 2.73 2.70", "Hf2 | -1.76 -1.05 0.73 | 0.07 0.06 -0.02 | 0.02 0.00 | 2.75 2.71", "Hf3 | 0.53 -1.02 -1.85 | -0.02 0.05 0.10 | 0.02 0.00 | 2.74 2.71", "O1 | -0.70 -2.41 -0.55 | 0.01 -0.04 0.00 | 0.01 0.00 | -1.40 -1.40", "O2 | -2.59 0.66 0.00 | -0.08 0.01 0.00 | 0.04 0.00 | -1.37 -1.39", "O3 | 2.64 0.70 0.02 | 0.03 -0.01 -0.01 | 0.02 0.00 | -1.38 -1.39", "O4 | 2.14 3.06 2.00 | -0.01 0.00 0.01 | 0.00 0.00 | -1.40 -1.40", "O5 | -3.15 -2.02 2.00 | 0.00 0.01 -0.01 | 0.00 0.00 | -1.40 -1.40", "O6 | 2.12 -2.01 -3.08 | 0.02 -0.01 -0.01 | 0.00 0.00 | -1.40 -1.40"]}, "curves_in_HSE06": {"columns": "x | Q in u½Å | the cell's energy in eV above its own minimum, of N_O(0) | of N_O(-1). Brackets mark a point that the curve leaves out, as one charge's electrons are changing their state there or before it, and a dash one that wasn't obtained.", "points": ["-1.73 | -5.14 | 2.600 | 6.266", "-1.27 | -3.76 | 1.398 | 4.425", "-0.82 | -2.45 | 0.597 | 2.940", "-0.39 | -1.17 | 0.138 | 1.759", "0.00 | 0.00 | 0.000 | 0.927", "0.25 | 0.74 | 0.056 | 0.530", "0.50 | 1.49 | 0.225 | 0.239", "0.75 | 2.23 | 0.510 | 0.061", "1.00 | 2.97 | 0.911 | 0.000", "1.38 | 4.10 | 1.743 | 0.148", "1.76 | 5.24 | (2.789) | 0.611", "2.14 | 6.37 | (3.637) | 1.413", "2.53 | 7.52 | – | 2.615"]}, "host_crystal": {"primitive_cell_Å": ["0.0000 5.0301 0.0000", "0.0000 0.0000 5.0588", "5.2461 0.0000 0.0000"], "supercell_matrix": [[-2, 1, -1], [1, -2, -1], [-1, -2, 1]], "nearest_image_Å": 12.4, "means_over_directions_in_r²SCAN": {"optical_permittivity": 4.71, "static_permittivity": 21.6, "mean_longitudinal_optical_phonon_meV": 81}, "masses_of_one_band_and_valley_in_HSE06": {"electron": {"density_of_states": 1.9, "harmonic_mean": 1.8}, "hole": {"density_of_states": 3.5, "harmonic_mean": 1.9}}}, "notes_on_the_results": {"notes_with_values_in_HSE06_unless_they_name_another_method": ["This N_O(-1) lies 0.40 eV above the lowest that was found at that charge, which lies on site 2 of O's 2 kinds (4 Hf at a mean 2.18 Å in the crystal). The level between the two charges' lowest states, which needs a change of site, is at 1.93 eV from the valence band's edge."]}, "run_times": ["HSE06 relaxation and search for lower electronic states in our DFT code, 4 runs (144 atoms): 30 to 38 s each on one H100.", "HSE06 in our DFT code: both charges' relaxations, the points of both curves, and the searches for lower electronic states (144 atoms): 279 s on one H100.", "HSE06 relaxation of the perfect supercell, and band edges in the primitive cell, in our DFT code (144 atoms): 20 s on one H200.", "HSE06 electron–phonon couplings with the band edges in our DFT code (144 atoms): 202 s on one H100.", "DD-r²SCAN in our DFT code: both charges' relaxations, the points of both curves, and the searches for lower electronic states (144 atoms): 301 s on one H100.", "DD-r²SCAN relaxation of the perfect supercell, and band edges in the primitive cell, in our DFT code (144 atoms): 23 s on one H200.", "HISS in our DFT code: both charges' relaxations, the points of both curves, and the searches for lower electronic states (144 atoms): 301 s on one H100.", "HISS relaxation of the perfect supercell, and band edges in the primitive cell, in our DFT code (144 atoms): 46 s on one H200.", "r²SCAN in our DFT code: both charges' relaxations, the points of both curves, and the searches for lower electronic states (144 atoms): 1,011 s on 32 vCPUs (AMD EPYC 9755).", "r²SCAN relaxation of the perfect supercell, and band edges in the primitive cell, in our DFT code (144 atoms): 34 s on 32 vCPUs (AMD EPYC)."]}